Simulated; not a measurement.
{"formula": "C10H24Br2GeP2", "space_group": "C2/c", "property": "effective masses", "method": {"name": "r²SCAN+rVV10 without spin–orbit coupling or phonons, as the bare bands' conductivity masses, averaged over each edge's carriers at 300 K", "program": "The DFT code and BoltzTraP2 26.3.1"}, "notes": ["A carrier's mass is the harmonic mean over directions.", "The distance to the next band is the least at one k-point, among the states within 0.1 eV of the edge.", "A density-of-states mass gives the effective density of states at 300 K, and can lie under the conductivity mass where a band isn't parabolic.", "Values are capped at 50 mₑ. A heavier mass is only rough, and the interpolation's noise can make it far too light.", "Coordinates of k are in the reciprocal axes of the conventional cell.", "The remaining notes are on the crystal's structure and ground state.", "In a crystal of molecules, the gap in r²SCAN+rVV10 was typically 35 to 45% narrower than by G₀W₀ in our tests."], "values": {"electron_mass_mₑ": 4.1, "electron_masses_by_direction_mₑ": {"at 2° from [10−1]": 3.3, "along b": 4.6, "at 11° from [101]": 4.7}, "electron_density_of_states_mass_mₑ": 5.0, "effective_density_of_conduction_states_at_300_K_per_cm3": 2.8e+20, "conduction_bottom_at": "near k = (0.58, 0.02, −0.43)", "distance_to_the_next_conduction_band_eV": 0.0, "hole_mass_mₑ": 16, "hole_masses_by_direction_mₑ": {"along [101]": 6.4, "along b": "over 50", "at 9° from [10−1]": "over 50"}, "hole_density_of_states_mass_mₑ": 13, "effective_density_of_valence_states_at_300_K_per_cm3": 1.2e+21, "valence_top_at": "near k = (0, 0.66, 0)", "distance_to_the_next_valence_band_eV": 0.0}, "structure": {"cell": {"a": 11.805, "b": 10.43, "c": 13.703, "beta": 114.27}, "sites": [["Ge", "4e", 0, 0.0209, 0.25], ["C", "8f", 0.0044, 0.1817, 0.018], ["C", "8f", 0.0091, 0.3454, 0.3088], ["C", "8f", 0.0429, 0.2883, 0.9621], ["C", "8f", 0.2246, 0.2275, 0.2119], ["C", "8f", 0.21, 0.3876, 0.8105], ["P", "8f", 0.0581, 0.1996, 0.1624], ["H", "8f", -0.0095, 0.2643, 0.6228], ["H", "8f", -0.0027, 0.3805, 0.5313], ["H", "8f", 0.0343, 0.4293, 0.173], ["H", "8f", 0.0424, 0.0902, 0.0061], ["H", "8f", 0.0964, 0.1713, 0.5138], ["H", "8f", 0.1076, 0.347, 0.3636], ["H", "8f", 0.1434, 0.2993, 0.9935], ["H", "8f", 0.1098, 0.3716, 0.7765], ["H", "8f", 0.2382, 0.3148, 0.1734], ["H", "8f", 0.2274, 0.474, 0.7737], ["H", "8f", 0.2592, 0.2451, 0.298], ["H", "8f", 0.2598, 0.095, 0.104], ["Br", "8f", 0.2265, 0.0471, 0.4204]], "relaxed_in": "r²SCAN+rVV10", "starting_structure": "a measured one from the Crystallography Open Database"}, "ground_state": {"method": "r²SCAN+rVV10", "program": "dft", "energy_above_hull_meV_per_atom": 43, "magnetic_order": "none"}, "notes_on_the_results": {"notes": ["Holes, whose edge lies at a point near k = (0, 0.66, 0): 6.36 mₑ along [101], 57 along b and 80 at 9° from [10−1], with a harmonic mean of 16.0. Their density-of-states mass, with all bands and valleys, is 13.4 mₑ. At the edge's own wavevector, the next band lies 0.06 eV lower. Among the states within 0.1 eV of the edge, that vertical distance falls to zero."], "on_the_method": {"known_error": "We have no test on crystals of molecules or on bands as narrow as its electrons' and holes', whose masses depend strongly on the functional, and whose real carriers often hop as small polarons."}}, "run_times": {"this_property": ["r²SCAN+rVV10 single point with band energies, 7 runs (78 atoms, 18 k-points): from 9 s (bands at 2 k-points) to 80 s (bands at 320 k-points) on 16 vCPUs, summing to 4.2 min.", "BoltzTraP2, band interpolation and Boltzmann transport (78 atoms, 8 bands, 448 irreducible k-points): 9 s on 4 vCPUs (Intel Xeon).", "Together these used 68 vCPU-minutes."]}}